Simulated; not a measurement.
{"formula": "V3Se4", "space_group": "C2/m", "property": "Bader charges", "method": {"name": "r²SCAN, with Bader's analysis of the density", "program": "our DFT code", "known_error": "In our tests on over 100 crystals, our DFT code's and VASP's mean charges of an element differed by 0.01 e in the median, and by about 0.3 e at most, in perchlorates, where our DFT code's match a calculation with all the electrons."}, "notes": ["Sites are numbered by element in the order of the structure's list, and are given only where an element's atoms differ by 0.05 e or more.", "A Bader charge is not an oxidation state: in a salt it's usually smaller, and in an alloy it also counts how the atoms share the space.", "Our own script averages the atoms' charges, and gives any maximum of the density on a bond between two like atoms of a non-metal or metalloid to those atoms.", "Electrons between the atoms, as in an electride, count as an atom's unless the density has a maximum there.", "The remaining notes are on the crystal's structure and ground state.", "r²SCAN can give a metal moments that are too large, or that the real one lacks, and can choose the wrong order.", "r²SCAN's large moments on V made several metals' volumes over 5% too large in our tests."], "caution": "The crystal's structure or ground state is in some doubt; see the notes after the results.", "structure": {"cell": {"a": 13.622, "b": 3.601, "c": 6.352, "beta": 119.38}, "sites": [["V", "2a", 0, 0, 0], ["V", "4i", 0.2569, 0, 0.2226], ["Se", "4i", 0.1147, 0, 0.7815], ["Se", "4i", 0.3647, 0, 0.7036]], "relaxed_in": "r²SCAN", "starting_structure": "a calculated one from the Alexandria database"}, "values": {"mean_charges_e": {"V": 1.33, "Se": -1.0}, "charges_of_unlike_sites_e": {"Se1": -0.97, "Se2": -1.04}, "mean_basin_volumes_Å3": {"V": 10.8, "Se": 25.9}}, "ground_state": {"method": "r²SCAN", "program": "our DFT code", "energy_above_hull_meV_per_atom": 0, "magnetic_order": "antiferromagnetic"}, "notes_on_the_results": {"notes": ["The remaining notes are on the crystal's structure and ground state.", "The crystal's relaxation moved far from the starting structure.", "In its magnetic order, a distortion strains the crystal by up to 1.1% and shifts atoms by up to 0.04 Å, which is averaged out in the structure that is given.", "The ground state's bands, in r²SCAN, touch or overlap only slightly, and that functional can close a real gap."]}, "run_times": {"this_property": ["Our DFT code, r²SCAN single point with Bader charges (14 atoms, 336 k-points, spin-polarised): 78 s on 16 vCPUs (AMD EPYC)."]}}